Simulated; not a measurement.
{"material": "amorphous As₂₈Si₁₆Se₅₆", "family": "chalcogenide glasses", "design": {"Ge": 0, "As": 28, "Sb": 0, "Si": 16, "Ga": 0, "chalcogens": {"Se": 100}}, "nominal_atomic_percent": {"As": 28, "Si": 16, "Se": 56.0}, "method": "A learned potential (a NEP fitted to r²SCAN-D3) cooled 16 melts of about 400 atoms from 1400 K at 0.5 K/ps in LAMMPS. The melts were cooled under 0.1 GPa, which was then released. The densities and neighbours are the potential's, at 300 K, over the 16 that stayed amorphous. The mean coordination counts an atom's neighbours, which lie within 1.18 times the sum of the covalent radii. The neighbours are counted in the same way. The rest are means over small cells, which the potential quenched faster. r²SCAN-D3 in the DFT code relaxed the atoms without spin, in a cell whose volume the potential had set, and HSE06 was run on the result. A gap lies between a cell's highest filled and lowest empty levels at Γ. The gap without tail states leaves about four orbitals per hundred atoms out of each band. The formation energy is from the elements' crystals, with no correction. The quench is many orders of magnitude faster than any real melt's, and the glass has no hydrogen or pores, so a deposited film may be denser or lighter. This composition may crystallise or unmix when it is really melted. In tests r²SCAN-D3 lowered the potential's resting cells by 20 to 75 meV/atom, so the potential's structures are approximate.", "check_against_measurements": {"summary": "This method's density was compared with 44 bulk chalcogenide glasses. It was 5% low on average and 12% low at worst, and a change between any two was off by 4.4% (root mean square). Between like glasses of one series it did no better than keeping the volume of an atom constant. The error follows the composition, for a reason that is unchecked. Ge–As–Se glasses with at most 25% Ge and at least 60% Se were 6 to 10% too light and GeS₂ 12%, while selenides with 33 to 40% Ge were within 2%, glasses with Ga within about 3%, and tellurides 0 to 5% too light. The number density is the same quantity over the known mean mass, so it has the same errors. No deposited film was compared, and nor was any gap, formation energy or coordination number.", "properties": {"density": {"bar": "met", "least_change_taken_as_resolved": "13%"}, "number density": {"bar": "met", "least_change_taken_as_resolved": "13%"}}}, "density_g_per_cm3": {"mean": 3.64, "standard_error": 0.015}, "atoms_per_nm3": {"mean": 31.453, "standard_error": 0.126}, "mean_coordination": {"mean": 2.608, "standard_error": 0.002}, "formation_energy_ev_per_atom": {"mean": -0.194, "standard_error": 0.003}, "r2scan_gap_ev": {"mean": 1.303, "standard_error": 0.119}, "r2scan_gap_without_tail_states_ev": {"mean": 2.039, "standard_error": 0.041}, "hse06_gap_ev": {"mean": 1.774, "standard_error": 0.14}, "hse06_gap_without_tail_states_ev": {"mean": 2.574, "standard_error": 0.046}, "each_glass_density_g_per_cm3": [3.687, 3.632, 3.744, 3.639, 3.626, 3.602, 3.687, 3.603, 3.685, 3.523, 3.618, 3.672, 3.722, 3.567, 3.647, 3.587], "neighbours": {"As": {"As": {"number": 1.217, "distance_angstrom": 2.511}, "Si": {"number": 0.042, "distance_angstrom": 2.401}, "Se": {"number": 1.756, "distance_angstrom": 2.434}}, "Si": {"As": {"number": 0.073, "distance_angstrom": 2.401}, "Si": {"number": 0.004, "distance_angstrom": 2.44}, "Se": {"number": 3.923, "distance_angstrom": 2.293}}, "Se": {"As": {"number": 0.878, "distance_angstrom": 2.434}, "Si": {"number": 1.121, "distance_angstrom": 2.293}, "Se": {"number": 0.008, "distance_angstrom": 2.434}}}, "small_cells": {"asked": 6, "relaxed": 6, "with_hse06": 6, "whose_relaxation_ended_early": 0, "with_crystalline_order": 0}, "run_times": ["a learned potential's quench at 0.5 K/ps in LAMMPS, 4 melts to a run, 4 runs (400 atoms): 5,694 to 7,908 s each on 4 vCPUs (AMD EPYC).", "a learned potential's quench of 6 small cells in LAMMPS (80 atoms): 277 s on 4 vCPUs (AMD EPYC).", "r²SCAN-D3 relaxation, 6 runs (78 to 80 atoms): 200 to 448 s each on 16 vCPUs (AMD EPYC).", "r²SCAN-D3 single point, 6 runs (78 to 80 atoms): 15 to 22 s each on 16 vCPUs (AMD EPYC, Intel Xeon).", "HSE06 single point, 6 runs (78 to 80 atoms): 26 to 45 s each on 16 vCPUs (AMD EPYC)."]}